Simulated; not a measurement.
{"formula": "MgMn2Au4Al", "space_group": "P4/mmm", "property": "magnetocrystalline anisotropy and orbital moments", "method": {"name": "r²SCAN with spin–orbit coupling, in the projected form, by second variation, summed by tetrahedra", "program": "dft", "known_error": "On 20 ferromagnetic metals in our tests, given their measured structures and orders, it had the measured easy direction for 16 and the anisotropy constant within a factor of two for 10, but another order can reverse its sign. r²SCAN has no unique form for spins that can tilt. On 60 random magnets with small cells, in the DFT code but with smearing, older PAW data and coarser k-meshes, the spin–orbit part in its multicollinear form, which we trust less, differed from the projected form's by a median of 21%, and had the other sign for 6. In the projected form, second variation came within 10% of self-consistent runs for 56 of the 58 of those that had both."}, "notes": ["With so heavy an element, second variation can be a third off a self-consistent result.", "The anisotropy is for 0 K, and includes the dipolar energy. We haven't tested the orbital moments against measurements.", "The remaining notes are on the crystal's structure and ground state.", "A non-collinear magnetic order, of which none was calculated, may be lower.", "r²SCAN can give a metal moments that are too large, or that the real one lacks, and can choose the wrong order."], "caution": "The crystal's structure or ground state is in some doubt; see the notes after the results.", "values": {"anisotropy_constant_MJ_per_m3": -2.71, "anisotropy_energy_meV_per_magnetic_atom": -1.1, "easy_plane_at_right_angles_to": "c", "direction_is_clear_of_the_k_point_error": true, "orbital_moments_μB": {"spins along c": {"Mn1": -0.018, "Mn2": -0.003, "Au": 0.012, "Al": 0.0}, "spins along a": {"Mn1": -0.02, "Mn2": -0.008, "Au": 0.012, "Al": -0.004}}}, "structure": {"cell": {"a": 4.527, "c": 6.455}, "sites": [["Mg", "1a", 0, 0, 0], ["Mn", "1b", 0, 0, 0.5], ["Mn", "1c", 0.5, 0.5, 0], ["Au", "4i", 0, 0.5, 0.2579], ["Al", "1d", 0.5, 0.5, 0.5]], "relaxed_in": "r²SCAN", "starting_structure": "a calculated one from the Open Quantum Materials Database"}, "ground_state": {"method": "r²SCAN", "program": "dft", "energy_above_hull_meV_per_atom": 23, "magnetic_order": "antiferromagnetic", "kind_of_order_is_decided_in_this_method": false}, "notes_on_the_results": {"notes": ["In the calculated order, spins are parallel out to 4.53 Å, and opposed in half of the Mn1–Mn2 pairs at 4.55 Å and in none of the Mn1–Mn1 pairs at 6.40 Å. An element's sites are numbered as they come in the structure. The real crystal's pattern can be another.", "Spin–orbit coupling is added to the collinear state by second variation. In r²SCAN the spin moments within atomic spheres are Mn1 ±4.15, Mn2 ±4.19, Au ±0.02 μB.", "The spins lie in the plane at right angles to c. Along c they cost 1.12 meV per magnetic atom more, so K = −2.71 MJ/m³, to within about 0.16 from the k-points and how they are summed.", "In meV per magnetic atom, the energy along a less that along c is made of −1.19 from spin–orbit coupling in second variation with smearing, +0.14 from removing the smearing and −0.07 from the dipolar fields between the atoms (without a sample's shape). Half the change in each element's spin–orbit energy is Mg +0.00, Mn −0.03, Au −1.26, Al +0.00. That splits what two elements cause together equally between them, and would add up to the first part if second order were exact.", "Orbital moments are means over a site's atoms, projected on orthogonalised (Löwdin) atomic orbitals, in second variation, and positive where parallel to the atom's spin.", "The dipolar part is summed over the spin density of the run without spin–orbit coupling. It leaves out each atom's field on itself, taking an atom to be all the points that lie nearest to it.", "In its projected form, r²SCAN sees the spin density only along the direction that is being tested, so a tilt of the spins away from that direction has no exchange field.", "The finest k-mesh has 3,456 points. The directions' energies are summed on it by tetrahedra, which have no smearing but converge more slowly with the k-mesh. The density, the spin and orbital moments and the elements' shares have a Gaussian smearing of 0.1 eV. The PAW data and the cutoff, of 528 eV, are the defaults of the DFT code.", "The remaining notes are on the crystal's structure and ground state.", "The magnetic order is undecided, since the lowest states are too close to rank with confidence.", "In its magnetic order, a distortion shifts atoms by up to 0.01 Å, which is averaged out in the structure that is given."]}, "run_times": {"this_property": ["r²SCAN single point (16 atoms, 128 k-points, spin-polarised): 18 s on 8 vCPUs (Intel Xeon).", "NumPy and SciPy, dipolar sum over the spin density: 5 s on 8 vCPUs (Intel Xeon).", "r²SCAN single point with force-theorem magnetic anisotropy, continued from the converged state, 3 runs (16 atoms, 128 k-points, spin-polarised): from 71 s to 9.3 min (3,456-point k-mesh for the non-self-consistent bands) on 8 vCPUs (Intel Xeon), summing to 14 min.", "Together these used 2.0 vCPU-hours."]}}